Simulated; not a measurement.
{"formula": "Ni3Cr2O8", "space_group": "C222_1", "property": "piezoelectric response", "method": {"name": "PBEsol+U (U = 2.8 eV on Cr and 6.2 eV on Ni), from the Berry phases and stresses of strained cells, the Born charges and the vibrations at Γ, at 0 K, in its magnetic order", "program": "dft", "known_error": "In our tests of r²SCAN on three crystals like wurtzite, d₃₃ was 2 to 20% from the measured one, and a soft crystal's coefficients, or those whose electrons' and atoms' parts largely cancel, can be much further off; none of those tests was on a magnet or was in PBEsol+U."}, "notes": ["The coefficients are the independent ones of one domain, in Voigt's notation, with x along a and y in the plane of a and b. e is for a held strain, and d for a free crystal. Both change sign in the inverted crystal.", "The remaining notes are on the crystal's structure and ground state.", "In our tests on oxides, the gap in r²SCAN with a U missed measured ones by 0.5 eV on average, and was about as often too wide as too narrow.", "r²SCAN+U can choose the wrong magnetic order, or give one to a crystal that really has none.", "With a U, an order of the d orbitals can distort a crystal far more than it really does."], "caution": "The crystal's structure or ground state is in some doubt; see the notes after the results.", "structure": {"cell": {"a": 5.897, "b": 11.343, "c": 8.143}, "sites": [["Ni", "4a", 0.242, 0, 0], ["Ni", "4b", 0, 0.1321, 0.25], ["Ni", "4b", 0, 0.6268, 0.25], ["Cr", "8c", 0.248, 0.374, 0.1195], ["O", "8c", 0.0152, 0.3824, 0.001], ["O", "8c", 0.0169, 0.1192, 0.4991], ["O", "8c", 0.2428, 0.2509, 0.7336], ["O", "8c", 0.2478, 0.0002, 0.7516]], "relaxed_in": "r²SCAN+U (U = 2.4 eV on Ni and 1 eV on Cr)", "starting_structure": "a guess, made by putting other elements into another crystal's structure, and relaxing or resizing it with learned potentials"}, "values": {"largest_longitudinal_e_C_per_m2": 0.08, "largest_longitudinal_d_pC_per_N": 0.8, "largest_shear_d_pC_per_N": 8.1, "size_of_hydrostatic_d_pC_per_N": 0.0, "largest_longitudinal_g_mV_m_per_N": 6.3, "largest_thickness_coupling_k2_percent": 0.0, "largest_shear_thickness_coupling_k2_percent": 0.9, "largest_clamped_film_e31f_C_per_m2": 0.46, "largest_harvesting_figure_GPa": 1.6, "e_C_per_m2": {"e14": 0.46, "e25": -0.33, "e36": 0.07}, "d_pC_per_N": {"d14": 8.1, "d25": -4.9, "d36": 1.1}, "elastic_constants_GPa": {"C11": 208, "C12": 88.1, "C13": 92.8, "C22": 228, "C23": 93.0, "C33": 213, "C44": 56.3, "C55": 67.3, "C66": 66.9}}, "ground_state": {"method": "r²SCAN+U", "program": "dft", "energy_above_hull_meV_per_atom": 67, "magnetic_order": "ferrimagnetic", "kind_of_order_is_decided_in_this_method": false}, "notes_on_the_results": {"notes": ["In r²SCAN+U the gap is under 0.3 eV, so the crystal was relaxed again in PBEsol+U, with a U of 2.8 eV on Cr and 6.2 eV on Ni. These results are for that crystal, and the structure that is given is the one from which it began. The new cell is 0.3% larger, and its gap on the k-mesh is 0.20 eV. Part of any difference from a crystal whose values are in another functional is then the functional's.", "The longitudinal e is largest in size along (x, y, z) = (0.58, 0.58, 0.58), at +0.08 C/m². Of that, +0.03 comes from the electrons with the atoms held, and +0.05 from the atoms' shifts.", "A plate's most nearly longitudinal thickness vibration has a coupling k² of under 0.1%, however the plate is cut. A shear thickness vibration's k² is up to 0.9%, with the normal along (x, y, z) = (0.69, 0.00, 0.73). Its motion is along (x, y, z) = (0.00, 1.00, 0.00), with an e of 0.26 C/m² in size and a stiffness at zero field of 61.3 GPa. The static permittivity along that normal is 14.4.", "In a film that its substrate holds in the plane, the transverse coefficient e₃₁,f, which is the charge on its faces for a stretch in the plane, is up to 0.46 C/m² in size, with the film's normal along a. With that normal, e₃₁,f is −0.46 C/m² for a stretch along (x, y, z) = (0.00, 0.71, −0.71), against +0.46 for one across that. Of the −0.46, −0.05 comes from the electrons with the atoms held, and −0.41 from the atoms' shifts, to which the vibration at 749 cm⁻¹ (82% O and 18% Cr, by kinetic energy) gives −0.27. The harvesting figure e₃₁,f²/ε is up to 1.6 GPa, with the normal along a, where the film's relative permittivity is 14.9.", "In size, the largest longitudinal d is 0.8 pC/N, along (x, y, z) = (0.58, 0.58, 0.58). The largest voltage coefficient g of a plate with electrodes on its faces, which is d over the free crystal's permittivity, both along its normal, is 6.3 mV m/N, along (x, y, z) = (0.57, 0.57, 0.58). The largest shear coefficient of any cut is 8.1 pC/N in size, with the field along a, and the shear in the plane normal to the field. The crystal isn't polar, so an equal pressure on all sides gives no polarisation.", "The remaining notes are on the crystal's structure and ground state.", "The crystal's relaxation began in space group Cmce with 26 atoms in the primitive cell, and didn't keep that symmetry.", "The magnetic order is undecided, since the lowest states are too close to rank with confidence."]}, "run_times": {"this_property": ["PBEsol+U single point, 2 runs (26 atoms, 45 k-points, spin-polarised): 34 to 58 s each on 4 vCPUs (Intel Xeon).", "PBEsol+U single point, 2 runs (26 atoms, spin-polarised): 16 s (160 k-points) and 52 s (192 k-points) on 16 vCPUs.", "PBEsol+U search for the lowest filling of the orbitals (26 atoms, 16 k-points, spin-polarised, light settings): 6.0 min on 4 vCPUs (Intel Xeon).", "PBEsol+U relaxation (26 atoms, 72 k-points, spin-polarised, 7 steps): 30 s on 16 vCPUs (Intel Xeon).", "PBEsol+U single point with band energies, 2 runs (26 atoms, 160 k-points, spin-polarised): 44 s (bands at 19 k-points) and 77 s (bands at 108 k-points) on 16 vCPUs (Intel Xeon).", "PBEsol+U DFPT Γ-point phonons, permittivity and Born charges with their ground state (26 atoms, 160 k-points, further k-points of its own for the field's response, spin-polarised): 21 min on 16 vCPUs (Intel Xeon).", "PBEsol+U single point with Berry-phase polarisation, 7 runs (26 atoms, 384 k-points, spin-polarised): 66 s to 3.8 min each on 16 vCPUs, summing to 17 min.", "Together these used 12 vCPU-hours."]}}